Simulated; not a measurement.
{"formula": "CuCrVS4", "space_group": "Imma", "property": "orbital make-up of the electronic states", "method": {"name": "r²SCAN, with Löwdin's projections of the states", "program": "our DFT code", "known_error": "In our tests on 61 crystals, our DFT code and VASP agreed within 0.05 eV on a centre and 1 point on a share nine times in ten, but another choice of orbitals often changes a share by 10 to 60% of itself, and typically moves a centre by 0.1 eV, or by 0.3 for an early metal's d and 0.7 for a metal's p."}, "notes": ["Our DFT code projects the states on free atoms' orbitals, made orthogonal by Löwdin's method, and our own script averages over energy, so counts and shares are approximate.", "A shell's centre is the mean energy of the middle 80% of its filled states, over all its element's atoms, and its marks are the means around their 10% and 90% points. Its count includes its share of the bonds, so a formally empty shell has one too.", "Energies are from the Fermi level, and states are counted down to −12 eV, or −17 for Cr 3d, V 3d and S 3p. A shell may have gaps between its marks, so its centre is a mean and needn't be a level. Weight in a distant band can pull a mark far out, and the centre too.", "Densities of states are of both spins, and are converged to about 5%, except beside narrow peaks and in dips. Those at the Fermi level are averaged over about 0.1 eV, so beside a steep edge they take in its tail.", "The rest of the states lies in shells that aren't named, such as most elements' outer s, or in no orbital, as between the atoms. Most metals' empty p shells aren't projected on, so their neighbours' counts and shares take in part of that weight.", "The remaining notes are on the crystal's structure and ground state.", "Without a U, r²SCAN can turn an insulating sulfide or selenide with moments into a metal, as r²SCAN did GaV₄S₈ in our tests, though most such metals had no gap in HSE06 either.", "r²SCAN can give a metal moments that are too large, or that the real one lacks, and can choose the wrong order."], "structure": {"cell": {"a": 6.824, "b": 7.038, "c": 9.947}, "sites": [["Cu", "4e", 0, 0.25, 0.6269], ["Cr", "4a", 0, 0, 0], ["V", "4c", 0.25, 0.25, 0.25], ["S", "8h", 0, 0.0108, 0.242], ["S", "8i", 0.2375, 0.25, 0.0089]], "relaxed_in": "r²SCAN", "starting_structure": "a calculated one from the Materials Project"}, "values": {"filled_shells": {"Cu 3d": {"electrons_per_atom": 9.6, "centre_eV": -2.35, "lower_mark_eV": -4.2, "upper_mark_eV": -1.0}, "Cr 3d": {"electrons_per_atom": 4.7, "centre_eV": -2.29, "lower_mark_eV": -5.7, "upper_mark_eV": -0.7}, "V 3d": {"electrons_per_atom": 3.6, "centre_eV": -2.21, "lower_mark_eV": -6.0, "upper_mark_eV": -0.2}, "S 3p": {"electrons_per_atom": 4.7, "centre_eV": -3.5, "lower_mark_eV": -5.5, "upper_mark_eV": -1.1}}, "states_at_the_fermi_level_per_eV_per_atom": 0.33, "mean_states_per_eV_per_atom_in_ranges_from_the_fermi_level": {"−1.5 to 0 eV": 0.81, "−0.3 to 0 eV": 0.53, "0 to 0.3 eV": 0.3, "0 to 1.5 eV": 0.24}, "shares_at_the_fermi_level_percent": {"V 3d": 43, "S 3p": 34, "Cu 3d": 11, "Cr 3d": 8, "the rest": 4}, "states_at_the_fermi_level_per_eV_per_atom_of_its_element": {"Cu 3d": 0.25, "Cr 3d": 0.18, "V 3d": 1.0, "S 3p": 0.2}}, "ground_state": {"method": "r²SCAN", "program": "our DFT code", "energy_above_hull_meV_per_atom": 4, "magnetic_order": "ferromagnetic"}, "notes_on_the_results": {"notes": ["Within 1.5 eV of the Fermi level the density of states, per eV and atom and averaged over about 0.1 eV, is highest (1.27) at the lower end of that range. Within 1.5 eV of the Fermi level it is lowest (0.065) at +0.95 eV."]}, "run_times": {"this_property": ["Our DFT code, r²SCAN single point with density of states (14 atoms, 7×7×7 k-mesh, 14×14×14 k-mesh for the density of states, spin-polarised): 2.2 min on 16 vCPUs (AMD EPYC)."]}}